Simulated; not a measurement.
{"formula": "Ca6Mg3Al", "space_group": "P2_1/m", "property": "plasma frequency and Fermi velocity", "method": {"name": "r²SCAN", "program": "The DFT code and BoltzTraP2 26.3.1", "known_error": "In our tests on 28 metals, its plasma frequencies missed the measured ones by 13% in the median and were mostly too high, most of all in the magnets Fe and FeSn, at 1.7 and 2.6 times the measured."}, "notes": ["BoltzTraP2 interpolated the bands from 4868 irreducible k-points. The sums over the Fermi surface are at 300 K, without spin–orbit coupling. The plasma frequency is Drude's, unscreened. All electrons are taken to have one mean free path λ, which isn't calculated. Correlations that make electrons heavier are left out."], "values": {"plasma_frequency_eV": 2.5, "rms_fermi_velocity_1e5_m_per_s": 3.3, "resistivity_times_mean_free_path_1e-16_ohm_m2": 28.6, "lowest_plasma_frequency_eV": 2.18, "highest_plasma_frequency_eV": 2.69, "resistivity_times_mean_free_path_along_best_axis_1e-16_ohm_m2": 24.6, "resistivity_times_mean_free_path_along_worst_axis_1e-16_ohm_m2": 36.9}, "structure": {"cell": {"a": 9.667, "b": 5.668, "c": 12.387, "beta": 108.79}, "sites": [["Ca", "2e", 0.0209, 0.25, 0.4107], ["Ca", "2e", 0.273, 0.25, 0.9997], ["Ca", "2e", 0.3558, 0.25, 0.3199], ["Ca", "2e", 0.4039, 0.25, 0.6282], ["Ca", "2e", 0.6436, 0.25, 0.1757], ["Ca", "2e", 0.8477, 0.25, 0.8349], ["Mg", "2e", 0.1103, 0.25, 0.7194], ["Mg", "2e", 0.7373, 0.25, 0.5309], ["Mg", "2e", 0.9565, 0.25, 0.1209], ["Al", "2e", 0.5568, 0.25, 0.8918]], "relaxed_in": "r²SCAN", "starting_structure": "a calculated one from the Alexandria database"}, "ground_state": {"method": "r²SCAN", "program": "dft", "energy_above_hull_meV_per_atom": 51, "magnetic_order": "none"}, "notes_on_the_results": {"notes": ["The plasma frequency is 2.69 eV along b, 2.60 at 3° from the normal to the bc plane and 2.18 at 3° from c, with a root mean square of 2.50. On their own k-mesh, these sums have 0.70 states per eV and atom at the Fermi level.", "The resistivity times λ is 24.6 × 10⁻¹⁶ Ω m² along b, 26.7 at 9° from the normal to the bc plane and 36.9 at 9° from c, with a harmonic mean of 28.6."]}, "run_times": {"this_property": ["r²SCAN single point with band energies, 15 runs (20 atoms, 72 k-points): from 23 s (bands at 95 k-points) to 3.9 min (bands at 1,217 k-points) on 16 vCPUs, summing to 25 min.", "BoltzTraP2, band interpolation and Boltzmann transport, 5 runs (20 atoms, 12 bands): from 2 s (39 irreducible k-points) to 13 s (1,737 irreducible k-points) on 4 vCPUs (Intel Xeon), summing to 24 s.", "BoltzTraP2, band interpolation and Boltzmann transport (20 atoms, 12 bands, 4,868 irreducible k-points): 89 s on 32 vCPUs (AMD EPYC).", "Together these used 7.4 vCPU-hours."]}}